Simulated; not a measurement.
{"formula": "CsLiF2", "space_group": "C2/c", "property": "phonon spectrum", "method": {"name": "harmonic phonons by finite displacements in r²SCAN", "program": "The DFT code for the forces and phonopy 4.13 for the interpolation, with our own scripts for the force constants and sums", "known_error": "In our tests of r²SCAN on insulators without moments, the highest optical frequency at Γ, without any longitudinal shift, was typically 1.3% from the measured one (91 crystals) and the entropy at 298 K 1.2% (62), with nine in ten within about 6 and 4%, but one soft polar mode was 30% too low."}, "notes": ["The force constants are from frozen waves at 6 distinct wavevectors, on a superlattice that is at least 11 Å across.", "The LO–TO splitting is from Born charges and ε∞ found by perturbation theory with r²SCAN.", "The optical frequencies at Γ are without the shift of the longitudinal modes.", "The sums over the modes are given whether or not the crystal survives to each temperature, and leave out anharmonicity and thermal expansion.", "An instability between the calculated wavevectors could be missed, as could a weak one to a uniform strain.", "The Debye temperature is that of a Debye spectrum with the same mean frequency, and can lie far from the usual one, which rests on the sound waves.", "The dispersion's lines are in the reciprocal axes of the conventional cell, and run from Γ up to the wave that doubles the primitive cell. A point with * is interpolated, which is least sure for the lowest branches, and can make a real mode imaginary. At ζ = 0 the longitudinal modes have their shift for that direction.", "Wavevectors q are in the reciprocal axes of the conventional cell. After ≡ comes the shortest equivalent one.", "The remaining notes are on the crystal's structure and ground state.", "The gap of a halide in r²SCAN is typically 25 to 35% too narrow, by our tests."], "structure": {"cell": {"a": 5.999, "b": 11.65, "c": 8.116, "beta": 93.58}, "sites": [["Cs", "8f", 0.239, 0.0919, 0.4305], ["Li", "8f", 0.2466, 0.2005, 0.8613], ["F", "4e", 0, 0.3219, 0.25], ["F", "4e", 0, 0.8637, 0.25], ["F", "8f", 0.2264, 0.356, 0.9231]], "relaxed_in": "r²SCAN", "starting_structure": "a measured one from the Crystallography Open Database"}, "values": {"has_imaginary_modes": false, "highest_frequency_cm-1": 588, "optical_frequencies_at_gamma_cm-1": [39, 43, 59, 63, 65, 67, 80, 80, 82, 84, 91, 96, 97, 110, 112, 112, 116, 142, 157, 163, 171, 185, 188, 194, 216, 239, 239, 248, 253, 282, 313, 346, 347, 420, 426, 471, 481, 487, 496, 506, 509, 527, 527, 555, 584], "highest_longitudinal_frequency_at_gamma_cm-1": 588, "frequencies_at_zone_boundary_cm-1": {"q = (1, 0, 0) ≡ (0, 1, 0)": [19, 35, 46, 47, 50, 54, 60, 69, 73, 74, 80, 80, 91, 92, 99, 108, 110, 115, 119, 120, 143, 155, 168, 170, 179, 185, 194, 216, 225, 233, 248, 258, 294, 319, 345, 352, 419, 428, 471, 487, 497, 499, 509, 519, 527, 559, 559, 576], "q = (0, 0, 1/2)": [28, 28, 29, 29, 59, 59, 64, 64, 72, 72, 76, 76, 87, 87, 96, 96, 107, 107, 143, 143, 161, 161, 164, 164, 188, 188, 207, 207, 228, 228, 252, 252, 300, 300, 350, 350, 423, 423, 475, 475, 504, 504, 521, 521, 530, 530, 579, 579], "q = (1/2, 1/2, 0)": [41, 41, 46, 50, 53, 54, 60, 63, 68, 72, 83, 84, 87, 94, 102, 104, 128, 128, 141, 143, 163, 165, 180, 180, 186, 190, 198, 198, 232, 238, 267, 269, 292, 295, 325, 326, 423, 423, 477, 479, 490, 496, 516, 520, 549, 559, 565, 565], "q = (1/2, 1/2, 1/2)": [42, 44, 48, 49, 56, 57, 62, 64, 69, 72, 86, 87, 91, 95, 106, 108, 110, 111, 141, 142, 167, 176, 176, 180, 184, 185, 219, 220, 223, 237, 247, 255, 296, 308, 318, 323, 421, 426, 472, 478, 488, 507, 512, 526, 551, 559, 562, 569], "q = (1, 0, 1/2) ≡ (0, 1, 1/2)": [42, 42, 45, 45, 58, 58, 63, 63, 71, 71, 76, 76, 90, 90, 98, 98, 106, 106, 141, 141, 153, 153, 160, 160, 181, 181, 212, 212, 228, 228, 244, 244, 308, 308, 348, 348, 422, 422, 490, 490, 503, 503, 508, 508, 528, 528, 576, 576]}, "dispersion_cm-1": {"(ζ, 0, 0)": {"ζ = 0": [0, 0, 0, 39, 43, 59, 63, 65, 67, 80, 80, 81, 84, 91, 97, 104, 111, 112, 116, 142, 153, 157, 163, 171, 185, 188, 194, 216, 239, 239, 253, 266, 282, 313, 347, 347, 420, 426, 471, 481, 491, 496, 506, 509, 527, 555, 584, 584], "ζ = 1/2*": [32, 39, 42, 51, 54, 58, 62, 69, 72, 73, 78, 81, 85, 94, 103, 105, 127, 129, 142, 142, 163, 166, 174, 183, 185, 195, 197, 198, 230, 239, 262, 277, 289, 296, 325, 327, 423, 423, 473, 481, 490, 498, 518, 519, 545, 558, 565, 568], "ζ = 1": [19, 35, 46, 47, 50, 54, 60, 69, 73, 74, 80, 80, 91, 92, 99, 108, 110, 115, 119, 120, 143, 155, 168, 170, 179, 185, 194, 216, 225, 233, 248, 258, 294, 319, 345, 352, 419, 428, 471, 487, 497, 499, 509, 519, 527, 559, 559, 576]}, "(0, ζ, 0)": {"ζ = 0": [0, 0, 0, 39, 43, 59, 63, 65, 67, 80, 80, 83, 91, 97, 97, 110, 112, 112, 116, 142, 146, 157, 163, 171, 186, 190, 194, 216, 239, 239, 249, 253, 282, 313, 346, 347, 420, 426, 471, 487, 496, 505, 509, 519, 527, 555, 566, 584], "ζ = 1/2*": [16, 20, 42, 47, 48, 57, 60, 61, 70, 72, 77, 84, 91, 94, 98, 109, 111, 114, 117, 135, 143, 155, 166, 171, 183, 187, 194, 215, 234, 240, 249, 251, 287, 316, 346, 350, 420, 427, 471, 487, 496, 502, 509, 519, 527, 557, 562, 580], "ζ = 1": [19, 35, 46, 47, 50, 54, 60, 69, 73, 74, 80, 80, 91, 92, 99, 108, 110, 115, 119, 120, 143, 155, 168, 170, 179, 185, 194, 216, 225, 233, 248, 258, 294, 319, 345, 352, 419, 428, 471, 487, 497, 499, 509, 519, 527, 559, 559, 576]}, "(0, 0, ζ)": {"ζ = 0": [0, 0, 0, 40, 43, 59, 63, 65, 67, 80, 80, 81, 84, 91, 97, 99, 110, 112, 116, 142, 157, 157, 170, 171, 185, 188, 194, 220, 239, 239, 249, 253, 282, 313, 347, 353, 420, 426, 471, 481, 496, 506, 509, 521, 527, 555, 565, 584], "ζ = 1/4*": [14, 15, 36, 39, 39, 59, 62, 65, 68, 77, 78, 80, 86, 92, 92, 99, 106, 110, 125, 147, 161, 165, 167, 168, 171, 188, 211, 215, 222, 239, 248, 256, 288, 310, 348, 352, 421, 425, 472, 479, 498, 508, 512, 521, 526, 545, 572, 583], "ζ = 1/2": [28, 28, 29, 29, 59, 59, 64, 64, 72, 72, 76, 76, 87, 87, 96, 96, 107, 107, 143, 143, 161, 161, 164, 164, 188, 188, 207, 207, 228, 228, 252, 252, 300, 300, 350, 350, 423, 423, 475, 475, 504, 504, 521, 521, 530, 530, 579, 579]}}, "density_of_states": {"bin_width_cm-1": 40, "percent_of_modes": [4, 19, 14, 7, 11, 7, 5, 4, 4, 0, 4, 3, 9, 5, 4]}, "mean_frequency_cm-1": 236, "mean_frequency_by_element_cm-1": {"Cs": 66, "Li": 461, "F": 210}, "debye_temperature_of_the_mean_frequency_K": 454, "widest_gap_cm-1": 65, "branch_groups": [{"branches": 36, "range_cm-1": [0, 354], "kinetic_energy_percent": {"F": 62, "Cs": 33}}, {"branches": 2, "range_cm-1": [419, 428], "kinetic_energy_percent": {"Li": 91}}, {"branches": 10, "range_cm-1": [470, 588], "kinetic_energy_percent": {"Li": 85, "F": 15}}], "zero_point_energy_meV_per_atom": 44.0, "vibrational_free_energy_meV_per_atom": {"50 K": 43, "100 K": 39, "200 K": 20, "298 K": -8, "600 K": -134, "1000 K": -359}, "vibrational_entropy_J_per_K_mol_atoms": {"50 K": 5.0, "100 K": 12.2, "200 K": 23.3, "298 K": 31.5, "600 K": 47.5, "1000 K": 60.0}, "isochoric_heat_capacity_J_per_K_mol_atoms": {"50 K": 7.6, "100 K": 13.2, "200 K": 19.0, "298 K": 21.6, "600 K": 24.0, "1000 K": 24.6}, "isochoric_specific_heat_at_298_K_J_per_g_K": 0.486, "mean_on_site_force_constant_N_per_m": {"Cs": 41, "Li": 93, "F": 63}, "rms_displacement_along_one_axis_at_298_K_Å": {"Cs": 0.144, "Li": 0.133, "F": 0.156}, "rms_displacement_along_one_axis_at_0_K_Å": {"Cs": 0.048, "Li": 0.081, "F": 0.076}, "rms_displacement_by_axis_at_298_K_Å": {"Cs": {"a": 0.138, "b": 0.156, "c": 0.139}, "Li": {"a": 0.128, "b": 0.143, "c": 0.128}, "F": {"a": 0.147, "b": 0.177, "c": 0.142}}}, "ground_state": {"method": "r²SCAN", "program": "dft", "energy_above_hull_meV_per_atom": 0, "magnetic_order": "none"}, "notes_on_the_results": {"notes": ["The zone's boundary is listed only where a wave doubles the cell. The softest mode there has 82% of its kinetic energy on Cs and 15% on F. Cs moves furthest."]}, "run_times": {"this_property": ["r²SCAN single point, 27 runs (16 atoms, 48 k-points): 14 to 25 s each on 4 vCPUs, summing to 9.0 min.", "r²SCAN single point, 85 runs (32 atoms, 24 k-points): 8 to 18 s each on 16 vCPUs (AMD EPYC), summing to 18 min.", "r²SCAN DFPT permittivity and Born charges with their ground state (16 atoms, 45 k-points, further k-points of its own for the field's response): 11 s on 16 vCPUs (AMD EPYC).", "phonopy, phonon spectrum and thermal properties from given force constants (16 atoms): 6 s on 4 vCPUs (AMD EPYC).", "phonopy, phonon density of states from given force constants (16 atoms): 4 s on 4 vCPUs (AMD EPYC).", "phonopy, phonon dispersion from given force constants (16 atoms): 2 s on 4 vCPUs (AMD EPYC).", "Together these used 5.3 vCPU-hours."]}}